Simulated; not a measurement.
{"film": "amorphous In–Zn oxide (In:Zn = 1:3)", "defect": "one H in an oxygen vacancy", "method": "Plane-wave PAW DFT in VASP 6.6.1, with the potentials In_d, Ga_d_GW, Zn, O and H, at 450 eV, in a periodic amorphous cell of about 72 metal atoms, made self-consistent at the one k-point (¼, ¼, ¼). Each run begins with a rough one in PBEsol, which in a charged cell gives a BRMIX warning, as it starts from neutral atoms. Every run is a single point at a structure that r²SCAN relaxed in our DFT code, in a cell that a learned potential had quenched. A defect's structure is a minimum from a search about one site. It needn't be the lowest there, nor its charge the stable one. The cell has one defect for about 100 O, and a uniform background cancels any charge. Its O are matched to the perfect film's by the least movement, which also names any vacant site, and a distance from the defect is from the nearest of that site and its H. r²SCAN and LAK are meta-GGAs, and HSE06 is a screened hybrid. A quadrupole coupling, as NMR sees it, is C_Q = eQV_zz/h, where V_zz is the largest principal value in size of the electric field gradient at the nucleus, with the atoms at rest and no spin. η is that tensor's asymmetry, from 0 to 1, and near 1 the sign of C_Q means little. Q is 2.85783 for ²H, −25.58 for ¹⁷O, 772 for ¹¹⁵In, 107 for ⁷¹Ga and 122 for ⁶⁷Zn, in mb (Pyykkö, Mol. Phys. 116, 1328, 2018), the last good to 8%. The cores are frozen, so their polarisation is left out. The atoms described are any H, any hydroxyl's O, the nearest metal to any H on metal and, where electrons are trapped, the nearby metal or pair of metals whose spheres gain most s electrons in r²SCAN. Beside an H, those must also match the metals that hold the electrons in our DFT code. If that leaves no O or no metal, the most changed one is added, which is that within 4 Å whose 1s level the defect moves most, up or down. In, Ga and Zn count as bonded to O within 2.65, 2.35 and 2.5 Å, and to H within 2.45, 2.2 and 2.25, and H to O within 1.3.", "film's_making": "The film is modelled by 7 cubic, periodic and stoichiometric cells of 153 atoms, with no surface and no hydrogen of their own. A learned potential cooled each from a melt, at 30 K/ps from 1,900 to 700 K, at no pressure. Most compositions were cooled more slowly, but those like this one then tend to crystallise. 3 more of this film's cells were dropped for beginning to crystallise. r²SCAN relaxed the cells to zero pressure, though a cube keeps a shear stress of about 1 GPa, and aged them: it put a vacancy (neutral, and +2) or a proton at each O, or a hydride beside each metal atom, relaxed, undid that and relaxed again, and kept any form that was over 0.04 eV lower with no O–O or metal–metal bond. A wider search can still find lower ones. A sputtered or ALD film isn't made so, and its structure may differ.", "known_errors": "Against PySCF's r²SCAN with all electrons in 11 small molecules, the gradients at In, Ga and Zn were on average 10 to 12% too small with the usual potentials, and 2 to 4% with semicore ones, which free the next s and p shells. With either they were about 4% too small at O, and 3% too large at H. In four cells of amorphous InGaZnO₄, semicore potentials raised In's by 10%, Ga's by 9% and Zn's by 4%. No value here is corrected for that. In five defects' cells with the usual potentials, a cutoff of 600 eV or four k-points moved an element's in r²SCAN by under 1% on average. No larger cell was tried, and no second code has repeated a film.", "lab_check": "Against seven measured couplings of Zn, Ga and O in crystalline oxides and hydroxides, r²SCAN's median miss was 20%, which misses our bar of 15%, LAK's 20% and HSE06's 18%. r²SCAN's were 20 to 26% too small at three Ga, 43% at the one Zn, and up to 17% too large at three O. With semicore potentials, which we tried afterwards, its median miss was 18%. We found none at In or H, or in a film.", "series": "Quadrupole couplings: single H atoms in oxygen vacancies in amorphous In–Zn oxide (In:Zn = 1:3)", "cell": {"name": "cell 4, site 144", "atoms_with_no_defect": "In18 Zn54 O81", "side_Å": 12.36, "film's_density_g/cm³": 6.03}, "charge": "−1", "hydrogen_is": "H on metal", "metals_about_the_vacant_site_in_the_perfect_film": "Zn4", "atoms_within_4_Å_of_the_defect_or_described_below,_by_their_numbers_in_this_cell,_xyz_in_Å": "the vacant site: -2.77 1.07 2.28; H 152: 0.00 0.00 0.00; Zn 58: -3.23 0.08 1.50; Zn 32: -1.29 -0.98 -0.32; Zn 25: 0.97 0.74 -1.16; Zn 28: -1.16 1.19 2.79; Zn 57: -2.79 2.77 1.91; O 138: -1.32 -0.61 2.07; Zn 60: 0.51 -1.36 1.92; O 129: -4.98 -0.19 2.31; O 108: 2.02 1.87 0.05; Zn 70: -4.76 0.31 4.14; O 99: 1.82 -0.85 -2.03; O 92: -0.65 -2.71 -0.83; Zn 43: 1.26 -2.47 -1.01; O 116: -2.13 -0.18 -2.04; O 119: -2.36 2.74 -0.20; O 82: 1.97 -0.11 2.37; O 150: -0.01 1.86 -2.47; O 134: -0.85 0.24 4.61; O 97: -4.45 3.84 1.79; O 88: -3.19 -1.39 0.16; In 13: -1.84 -1.63 3.97; O 149: 1.60 -2.74 1.00; O 126: 0.23 2.52 2.88; O 87: -3.44 -0.45 5.24; O 123: -2.17 3.00 5.01; Zn 31: -2.23 1.14 5.67; O 106: -5.41 2.04 4.36; Zn 59: -3.07 1.40 -1.35; O 122: -1.98 4.63 2.25; Zn 51: -1.12 0.49 -3.52; In 9: 2.23 2.02 2.27; O 103: -3.40 -2.62 2.86; Zn 33: -4.18 3.59 -0.24; Zn 21: -4.17 3.16 5.18; Zn 61: -1.05 3.42 -1.50", "about_this_form": ["In r²SCAN this form's highest filled level lies over the conduction edge or within 0.3 eV of it, so in a larger cell the band may take its electrons.", "Its H is bonded as at charge +1, and metals nearby trap the two further electrons. Except in Ga-rich films with no In, such forms nearly always lie over their site's form at +1 in HSE06, even with the Fermi level at the conduction edge.", "The film doesn't go back once this defect is undone, so its changes include a lasting rearrangement."], "nuclei": [{"nucleus": "²H of atom 152", "is": "an H on metal", "neighbours_(and_how_many_O_each_metal_has)": "Zn at 1.65 Å (4 O), Zn at 1.68 Å (3 O); nearest O at 2.53 and 2.75 Å", "C_Q_MHz": {"r²SCAN": 0.064, "LAK": 0.066, "HSE06": 0.066}, "η": {"r²SCAN": 0.43, "LAK": 0.43, "HSE06": 0.43}}, {"nucleus": "¹⁷O of atom 138", "is": "the most changed O within 4 Å", "neighbours_(and_how_many_O_each_metal_has)": "Zn at 1.95 Å (3 O), Zn at 1.98 Å (4 O), Zn at 2.10 Å (3 O), In at 2.22 Å (6 O), Zn at 2.41 Å (4 O)", "from_the_defect_Å": 2.23, "in_the_perfect_film": "Zn at 1.90 Å (4 O), Zn at 1.96 Å (4 O), Zn at 1.99 Å (4 O), Zn at 2.05 Å (4 O)", "moved_from_there_Å": 2.06, "in_the_perfect_film_in_r²SCAN": {"C_Q_MHz": 1.67, "η": 0.14}, "C_Q_MHz": {"r²SCAN": -1.96, "LAK": -1.9, "HSE06": -1.94}, "η": {"r²SCAN": 0.82, "LAK": 0.74, "HSE06": 0.91}}, {"nucleus": "⁶⁷Zn of atom 32", "is": "the nearest metal to an H on metal", "neighbours": "O at 1.91, 2.00, 2.07 and 2.41 Å; H at 1.65 Å; nearest metal Zn at 2.86 Å", "from_the_defect_Å": 1.65, "in_the_perfect_film": "O at 1.89, 1.90, 1.94 and 2.05 Å; nearest metal In at 2.93 Å", "moved_from_there_Å": 0.23, "in_the_perfect_film_in_r²SCAN": {"C_Q_MHz": 23.7, "η": 0.31}, "C_Q_MHz": {"r²SCAN": 18.2, "LAK": 18.6, "HSE06": 18.9}, "η": {"r²SCAN": 0.57, "LAK": 0.6, "HSE06": 0.56}}, {"nucleus": "⁶⁷Zn of atom 57", "is": "a metal with a share of the trapped electrons", "neighbours": "O at 1.98, 2.06 and 2.15 Å; nearest metal Zn at 2.44 Å", "from_the_defect_Å": 1.75, "in_the_perfect_film": "O at 1.94, 1.94, 2.05 and 2.08 Å; nearest metal Zn at 2.73 Å", "moved_from_there_Å": 0.88, "s_electrons_gained_in_r²SCAN": 0.09, "in_the_perfect_film_in_r²SCAN": {"C_Q_MHz": 27.7, "η": 0.47}, "C_Q_MHz": {"r²SCAN": -21.5, "LAK": -22.9, "HSE06": -23.6}, "η": {"r²SCAN": 0.4, "LAK": 0.38, "HSE06": 0.36}}, {"nucleus": "⁶⁷Zn of atom 28", "is": "a metal with a share of the trapped electrons", "neighbours": "O at 1.93, 1.95 and 2.08 Å; nearest metal Zn at 2.44 Å", "from_the_defect_Å": 1.69, "in_the_perfect_film": "O at 1.96, 1.97, 1.99 and 2.10 Å; nearest metal Zn at 2.73 Å", "moved_from_there_Å": 1.47, "s_electrons_gained_in_r²SCAN": 0.08, "in_the_perfect_film_in_r²SCAN": {"C_Q_MHz": 16.1, "η": 0.14}, "C_Q_MHz": {"r²SCAN": 24.5, "LAK": 25.3, "HSE06": 25.6}, "η": {"r²SCAN": 0.97, "LAK": 0.88, "HSE06": 0.92}}], "other_atoms_within_4_Å": {"columns": "the atom (and its neighbours), its distance from the defect in Å, C_Q in MHz in the perfect film in r²SCAN, the same here in r²SCAN, LAK and HSE06, and η here in r²SCAN", "rows": ["Zn 58 (3 O, was 4 O) 1.34 -17.9 30.8 31.8 31.6 0.16", "Zn 25 (3 O and 1 H, was 4 O) 1.68 12.0 10.1 10.2 10.1 0.41", "Zn 60 (4 O) 2.41 16.2 31.0 31.7 31.4 0.27", "O 129 (Zn4) 2.54 -0.75 -1.74 -1.57 -1.73 0.49", "O 108 (In2Zn2) 2.75 -1.59 -1.87 -1.73 -1.95 0.57", "Zn 70 (3 O, was 4 O) 2.82 35.2 52.9 53.8 53.6 0.17", "O 99 (InZn3) 2.85 2.42 2.33 2.19 2.44 0.41", "O 92 (Zn3) 2.91 2.16 -2.75 -2.59 -2.84 0.63", "Zn 43 (4 O) 2.95 -12.5 -10.1 -10.2 -10.6 0.90", "O 116 (InZn3) 2.95 -1.83 -1.40 -1.31 -1.52 0.88", "O 119 (Zn4) 3.02 1.49 2.64 2.54 2.83 0.85", "O 82 (In2Zn) 3.09 3.58 3.94 3.56 4.24 0.41", "O 150 (Zn4) 3.09 2.29 2.05 1.91 2.13 0.74", "O 134 (InZn3, was InZn2) 3.13 -3.69 2.17 2.03 2.26 0.67", "O 97 (InZn3) 3.28 -2.47 -2.87 -2.69 -3.12 0.66", "O 88 (InZn3) 3.28 -1.41 -2.62 -2.55 -2.67 0.66", "In 13 (6 O, was 5 O) 3.31 -158 138 137 146 0.40", "O 149 (In2Zn2) 3.33 2.13 1.99 1.87 2.16 0.68", "O 126 (In2Zn2) 3.39 -2.25 -1.38 -1.21 -1.48 0.59", "O 87 (InZn3) 3.39 -2.17 1.42 1.31 1.51 0.55", "O 123 (InZn3, was InZn4) 3.40 2.66 5.22 4.95 5.50 0.34", "Zn 31 (4 O) 3.43 21.3 26.7 27.3 26.9 0.22", "O 106 (Zn3) 3.50 4.56 4.37 4.05 4.57 0.61", "Zn 59 (4 O) 3.64 22.4 28.0 28.5 28.7 0.73", "O 122 (In2Zn2) 3.65 -1.54 -1.68 -1.60 -1.83 0.42", "Zn 51 (4 O) 3.72 -15.2 -17.5 -17.7 -17.8 0.66", "In 9 (6 O) 3.77 -147 -125 -123 -132 0.68", "O 103 (In2Zn2, was In2Zn) 3.79 4.23 3.57 3.37 3.76 0.55", "Zn 33 (5 O, was 4 O) 3.83 -10.8 -10.7 -10.9 -11.1 0.08", "Zn 21 (4 O) 3.84 -27.9 -23.7 -24.0 -25.0 0.28", "Zn 61 (4 O) 3.88 20.1 19.0 19.5 19.4 0.47"]}, "run_times": ["r²SCAN ground state, with core levels and field gradients, in VASP, 2 runs (153 atoms): 417 to 453 s each on 16 vCPUs (AMD EPYC, Intel Xeon).", "LAK ground state, with core levels and field gradients, in VASP (153 atoms): 454 s on 16 vCPUs (Intel Xeon).", "HSE06 ground state, with core levels and field gradients, in VASP (153 atoms): 2,079 s on 16 vCPUs (AMD EPYC)."]}